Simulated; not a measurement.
{"formula": "Ti4SnSe8", "space_group": "R-3m", "property": "plasma frequency and Fermi velocity", "method": {"name": "r²SCAN", "program": "The DFT code and BoltzTraP2 26.3.1", "known_error": "In our tests on 28 metals, its plasma frequencies missed the measured ones by 13% in the median and were mostly too high, most of all in the magnets Fe and FeSn, at 1.7 and 2.6 times the measured."}, "notes": ["BoltzTraP2 interpolated the bands from 580 irreducible k-points. The sums over the Fermi surface are at 300 K, without spin–orbit coupling. The plasma frequency is Drude's, unscreened. All electrons are taken to have one mean free path λ, which isn't calculated. Correlations that make electrons heavier are left out.", "These are the figures of the magnetic order that is given, and can change much with that order.", "The remaining notes are on the crystal's structure and ground state.", "Without a U, r²SCAN can turn an insulating sulfide or selenide with moments into a metal, as r²SCAN did GaV₄S₈ in our tests, though most such metals had no gap in HSE06 either.", "r²SCAN can give a metal moments that are too large, or that the real one lacks, and can choose the wrong order."], "caution": "The crystal's structure or ground state is in some doubt; see the notes after the results.", "structure": {"cell": {"a": 7.232, "c": 21.107}, "sites": [["Ti", "3a", 0, 0, 0], ["Ti", "9e", 0.5, 0, 0], ["Sn", "3b", 0, 0, 0.5], ["Se", "6c", 0, 0, 0.2625], ["Se", "18h", 0.1655, 0.8345, 0.0724]], "relaxed_in": "r²SCAN", "starting_structure": "a calculated one from the Alexandria database"}, "values": {"plasma_frequency_eV": 1.43, "rms_fermi_velocity_1e5_m_per_s": 1.94, "resistivity_times_mean_free_path_1e-16_ohm_m2": 51.2, "lowest_plasma_frequency_eV": 0.66, "highest_plasma_frequency_eV": 1.69, "resistivity_times_mean_free_path_along_best_axis_1e-16_ohm_m2": 36.9, "resistivity_times_mean_free_path_along_worst_axis_1e-16_ohm_m2": 230, "spin_polarisation_of_current_percent": 92}, "ground_state": {"method": "r²SCAN", "program": "dft", "energy_above_hull_meV_per_atom": 29, "magnetic_order": "ferromagnetic", "kind_of_order_is_decided_in_this_method": false}, "notes_on_the_results": {"notes": ["The plasma frequency is 1.69 eV in the ab plane and 0.66 along c, with a root mean square of 1.43.", "The resistivity times λ is 36.9 × 10⁻¹⁶ Ω m² in the ab plane and 230 along c, with a harmonic mean of 51.2.", "The mean plasma frequency is 1.40 eV for the majority spin and 0.29 eV for the minority spin, which add in squares. In these sums the two spins have 0.47 and 0.04 states per eV and atom, with root-mean-square velocities of 1.97 and 1.50 × 10⁵ m/s. With one relaxation time, the current's spin polarisation is 92%, in favour of the majority spin.", "The remaining notes are on the crystal's structure and ground state.", "The magnetic order is undecided, since the lowest states are too close to rank with confidence."]}, "run_times": {"this_property": ["r²SCAN single point with band energies, 7 runs (13 atoms, 400 k-points, spin-polarised): from 20 s (bands at 32 k-points) to 75 s (bands at 580 k-points) on 16 vCPUs (AMD EPYC), summing to 5.8 min.", "BoltzTraP2, band interpolation and Boltzmann transport, 4 runs (13 atoms): from 4 s (9 bands, 32 irreducible k-points) to 7 s (10 bands, 580 irreducible k-points) on 4 vCPUs (AMD EPYC), summing to 20 s.", "Together these used 95 vCPU-minutes."]}}